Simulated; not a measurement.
{"formula": "Cu2SnS3", "space_group": "Cc", "property": "point defect", "of": {"defect": "F on S's site", "site": ["S", "4a", 0.371, 0.0904, 0.1171]}, "method": {"name": "r²SCAN supercell at one k-point, searched from several starting structures in PBEsol, corrected for its size, and set against HSE06's band edges", "program": "VASP 6.6.1, with our DFT code for the band edges and the permittivity, and pydefect 0.10.1 for the correction", "known_error": "Twenty donors' levels were 0.15 eV from measured ones on average, but the seven deeper than 0.1 eV were 0.4 off and the worst 1.4; formation energies were 0.5 eV off for Schottky and Frenkel pairs, nearly all in halides, and a like calculation of neutral oxygen vacancies was 0.8 eV off; those tests had no host whose gap r²SCAN closes."}, "notes": ["F₂ is taken as no richer than at 1000 K and 1 bar, and all else is at 0 K.", "The values leave out spin–orbit coupling.", "The remaining notes are on the crystal's structure and ground state.", "r²SCAN puts Cu's and Ag's filled d levels too high, so such a compound's gap is typically 0.6 to 1.1 eV too narrow, and can close."], "caution": "Some of these results are doubtful; see the notes after them.", "values": {"host_band_gap_eV": 0.57, "stable_charges": [0, -1], "further_charges_may_be_stable": true, "transition_levels": [{"charges": "0/-1", "above_valence_band_eV": null, "below_conduction_band_eV": null}], "formation_energy_with_fermi_level_at_valence_band_top_eV": {"0": null, "-1": 1.69, "-2": 2.94}, "formation_energy_with_fermi_level_in_mid_gap_eV": 1.41, "growth_for_these_energies": {"favours_the_defect": "most", "chemical_potentials_from_elements_at_0_K_eV": {"F": -3.53, "S": -0.84}, "in_equilibrium_with": ["the phases into which the crystal would decompose, in its place", "elemental Cu", "solid Cu₃SnS₄ from Alexandria", "solid SnF₂ from the Materials Project"]}}, "structure": {"cell": {"a": 6.642, "b": 11.502, "c": 6.665, "beta": 109.64}, "sites": [["Cu", "4a", 0, 0.0819, 0], ["Cu", "4a", 0.0098, 0.2477, 0.4995], ["Sn", "4a", 0.0211, 0.4072, 0.0168], ["S", "4a", 0.371, 0.0904, 0.1171], ["S", "4a", 0.3756, 0.2606, 0.6352], ["S", "4a", 0.4062, 0.4155, 0.1353]], "relaxed_in": "r²SCAN", "starting_structure": "a measured one from the Crystallography Open Database"}, "ground_state": {"method": "r²SCAN", "program": "our DFT code", "energy_above_hull_meV_per_atom": 19, "magnetic_order": "none"}, "notes_on_the_results": {"notes": ["Charges from +1 to −3 were calculated, in a supercell of 48 atoms whose images lie 10.2 Å apart. There, at one mean-value k-point, away from Γ, VASP relaxed 19 defect structures with PBEsol, and then, with r²SCAN, the best at each charge that the defect held. A relaxation stops, often at its first step in the second functional, once it is predicted to gain under 4 meV more in the first or 8 meV in the second, and that gain is counted. One that runs out of steps may have up to 50 meV left. The size correction (after Kumagai and Oba) uses a static permittivity of 13.9 to 14.7 by axis, from our DFT code's perturbation theory with r²SCAN. That functional gives this crystal next to no gap, so the permittivity is a rough one, from a coarse k-mesh that avoids the points of high symmetry. Of three sites it is on the one that is lowest at a charge of +1, by 0.20 and 0.23 eV in PBEsol. Its other charges were started only there, and on another site its levels may differ.", "Aligned by the mean electrostatic potential, HSE06's valence-band top lies 0.61 eV below r²SCAN's, and its conduction-band bottom 0.06 eV below r²SCAN's, whose gap is 0.02 eV with the supercell's settings. Since its bands meet or nearly do, r²SCAN's edges needn't be the same states as HSE06's, so whatever rests on them is rough. Unless it is said below, a deep level stays put while those edges move, so its depth changes by that edge's shift.", "The level (0/−1) isn't settled: at a charge of 0, no state was found that holds its hole, but with a calculated band mass of 2.7 free-electron masses that would be bound too tightly for a hydrogen-like model. It isn't known whether the defect can turn positive.", "At a charge of −1, it has 1 Sn at 2.20 Å and 2 Cu at 2.31 to 2.37 Å, where S had 2 Cu at 2.33 Å and 2 Sn at 2.51 Å (of which 1 Sn is now 3.07 Å away), and lies 0.9 Å off the site.", "These energies put the crystal 19 meV per atom above its competing phases of other formulas, which is within the functional's error, so it is taken as level with them, which narrows the chemical potentials' range or fixes them.", "These further numbers aren't settled. With a calculated band mass of 2.7 free-electron masses, a hydrogen-like model would bind the hole at a charge of 0 by roughly 0.17 eV, though it doesn't hold for so tight an orbit.", "By a count of its electrons it could be a donor, but no run at a positive charge gave a state that is counted. r²SCAN's valence band lies above HSE06's, and may cover a donor level. So any level near that band may be wrong, and a positive charge may be stable.", "These numbers aren't settled, and are only for information. With the Fermi level at the valence-band top, the formation energy came out at 1.52 eV or less at a charge of 0. A bound isn't a run's energy, but that of the next charge with a weakly bound carrier added.", "With the Fermi level at the valence-band top, the formation energy is 3.88 eV at a charge of −3. By these runs that charge is never stable, and in a larger cell the defect may not keep it.", "With so narrow a gap in r²SCAN the bands are far from parabolic, so the band mass is rough, and so is a shallow level's depth. Only the nearest neighbours are listed, so longer bonds may be left out."]}, "run_times": {"this_property": ["Our DFT code, r²SCAN single point, 2 runs (12 atoms): 12 s (36 k-points) and 23 s (180 k-points) on 4 vCPUs (AMD EPYC).", "Our DFT code, HSE06 single point with band energies, 2 runs (12 atoms, 4×4×4 k-mesh): 2.0 min (bands at 4 k-points) and 2.3 min (bands at 5 k-points) on 16 vCPUs (AMD EPYC).", "Our DFT code, HSE06 single point (12 atoms, 4×4×4 k-mesh): 76 s on 16 vCPUs (AMD EPYC).", "Our DFT code, r²SCAN single point with band energies (12 atoms, 84 k-points, bands at 4 k-points): 12 s on 4 vCPUs (AMD EPYC).", "Our DFT code, r²SCAN DFPT permittivity and Born charges with their ground state (12 atoms, 36 k-points): 3.0 min on 16 vCPUs (AMD EPYC).", "Our DFT code, r²SCAN DFPT Γ-point phonons with their ground state (12 atoms, 36 k-points): 22 min on 16 vCPUs (AMD EPYC).", "pydefect, finite-size charge corrections, 20 runs: 2 to 3 s each on 4 vCPUs (AMD EPYC), summing to 46 s.", "Its runs, timed or not, include those on the perfect crystal, and any on an element, but not those behind its hull of competing phases."]}}